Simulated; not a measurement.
{"formula": "Cs2PaI5Cl", "space_group": "I4mm", "property": "phonon spectrum", "method": {"name": "harmonic phonons by finite displacements in r²SCAN+rVV10", "program": "Our DFT code for the forces and phonopy 4.13 for the interpolation, with our own scripts for the force constants and sums", "known_error": "In our tests of r²SCAN, 11 of 136 crystals with a measured structure had an imaginary mode, and in 7 crystals whose lowest mode was at 20i to 73i cm⁻¹, VASP's lay within 9 cm⁻¹ of it."}, "notes": ["The force constants are from frozen waves at 5 distinct wavevectors, on a superlattice that is at least 16 Å across.", "Its magnetic state has less symmetry than its space group, as has any distortion that comes with it, which can split modes, and where it makes two kinds of one named point, the softer is listed.", "The LO–TO splitting is from Born charges and ε∞ found by perturbation theory in our DFT code with PBEsol+U, on the crystal as relaxed in PBEsol+U, with a U of 4 eV on Pa, so the longitudinal modes and the highest frequency are less sure than the rest.", "The optical frequencies at Γ are without the shift of the longitudinal modes.", "The zone's boundary is listed only where a wave doubles the cell.", "The dispersion's lines are in the reciprocal axes of the conventional cell, and run from Γ up to the wave that doubles the primitive cell. A point with * is interpolated, which is least sure for the lowest branches, and can make a real mode imaginary. At ζ = 0 the longitudinal modes have their shift for that direction. The moments make some equivalent directions unlike. Each line is only one of those, and its indices don't say which.", "A negative frequency is an imaginary one.", "Wavevectors q are in the reciprocal axes of the conventional cell.", "The vibrations are calculated without spin–orbit coupling, which can shift them with such heavy atoms.", "The remaining notes are on the crystal's structure and ground state.", "Few compounds of Pa have been made, so a missing competing phase is likelier than usual.", "A partly filled 5f shell has several states in r²SCAN, and a calculation can end in one that is up to 0.1 eV per atom above the lowest, with another gap and another ranking of the magnetic orders.", "r²SCAN puts the filled 5f levels of protactinium too high and the empty ones too low, so the real gap may be much wider than r²SCAN's, as it was by 1.5 to 2 eV in our tests of three dioxides.", "With spin–orbit coupling a gap in r²SCAN+rVV10 is usually too narrow, so it needn't be nearer the real one than the gap without.", "r²SCAN+rVV10 can choose the wrong magnetic order, or give one to a crystal that really has none."], "caution": "Some of these results are doubtful; see the notes after them.", "structure": {"cell": {"a": 8.409, "c": 11.375}, "sites": [["Cs", "4b", 0, 0.5, 0], ["Pa", "2a", 0, 0, 0.2431], ["I", "2a", 0, 0, 0.5079], ["I", "8c", 0.255, 0.255, 0.2516], ["Cl", "2a", 0, 0, 0.0143]], "relaxed_in": "r²SCAN+rVV10", "starting_structure": "a calculated one from the Alexandria database"}, "values": {"has_imaginary_modes": true, "most_imaginary_frequency_cm-1": -21, "most_imaginary_at": "Γ", "highest_frequency_cm-1": 291, "optical_frequencies_at_gamma_cm-1": [-21, -21, 18, 31, 31, 39, 39, 40, 45, 46, 52, 52, 69, 69, 71, 71, 79, 79, 112, 123, 151, 152, 152, 279], "highest_longitudinal_frequency_at_gamma_cm-1": 291, "frequencies_at_zone_boundary_cm-1": {"q = (1/2, 1/2, 0)": [-6, 25, 25, 26, 28, 35, 35, 41, 41, 46, 49, 49, 49, 50, 52, 57, 59, 65, 69, 77, 80, 119, 127, 149, 152, 154, 280], "q = (1/2, 0, 1/2)": [11, 14, 20, 21, 30, 32, 34, 39, 41, 43, 43, 45, 47, 51, 56, 62, 63, 64, 71, 78, 81, 119, 126, 146, 146, 163, 282], "q = (0, 0, 1)": [20, 24, 24, 28, 28, 37, 37, 41, 41, 44, 44, 46, 51, 51, 53, 62, 62, 62, 69, 79, 79, 112, 133, 149, 153, 153, 283]}, "dispersion_cm-1": {"(ζ, 0, 0)": {"ζ = 0": [-21, -20, 0, 0, 0, 18, 31, 34, 39, 40, 43, 45, 46, 52, 54, 69, 69, 71, 73, 79, 82, 113, 123, 151, 152, 166, 279], "ζ = 1/2*": [11, 18, 19, 24, 31, 33, 35, 36, 39, 41, 44, 44, 47, 49, 57, 63, 64, 66, 69, 78, 81, 119, 125, 146, 148, 163, 280], "ζ = 1": [20, 24, 24, 28, 28, 37, 37, 41, 41, 44, 44, 46, 51, 51, 53, 62, 62, 62, 69, 79, 79, 112, 133, 149, 153, 153, 283]}, "(ζ, ζ, 0)": {"ζ = 0": [-21, -20, 0, 0, 0, 18, 31, 34, 39, 40, 43, 45, 46, 52, 54, 69, 69, 71, 73, 79, 82, 113, 123, 151, 152, 166, 279], "ζ = 1/4*": [-16, 12, 16, 18, 27, 28, 32, 37, 38, 42, 42, 44, 49, 53, 53, 65, 67, 68, 70, 80, 80, 117, 125, 149, 152, 161, 280], "ζ = 1/2": [-6, 25, 25, 26, 28, 35, 35, 41, 41, 46, 49, 49, 49, 50, 52, 57, 59, 65, 69, 77, 80, 119, 127, 149, 152, 154, 280]}, "(0, 0, ζ)": {"ζ = 0": [-21, -21, 0, 0, 0, 18, 31, 31, 39, 39, 40, 46, 52, 52, 53, 69, 71, 71, 73, 79, 79, 113, 124, 152, 152, 155, 291], "ζ = 1/2*": [8, 8, 19, 19, 19, 27, 35, 35, 39, 39, 40, 46, 52, 52, 52, 67, 67, 69, 69, 79, 79, 112, 128, 152, 152, 152, 287], "ζ = 1": [20, 24, 24, 28, 28, 37, 37, 41, 41, 44, 44, 46, 51, 51, 53, 62, 62, 62, 69, 79, 79, 112, 133, 149, 153, 153, 283]}}, "density_of_states": {"bin_width_cm-1": 20, "percent_of_modes": [7, 24, 24, 20, 2, 4, 4, 10, 1, 0, 0, 0, 0, 0, 3], "percent_imaginary": 1.3}, "mean_frequency_cm-1": null, "zero_point_energy_meV_per_atom": null, "vibrational_entropy_J_per_K_mol_atoms": null, "isochoric_heat_capacity_J_per_K_mol_atoms": null}, "ground_state": {"method": "r²SCAN+rVV10", "program": "our DFT code", "energy_above_hull_meV_per_atom": 10, "magnetic_order": "antiferromagnetic", "kind_of_order_is_decided_in_this_method": false}, "notes_on_the_results": {"notes": ["There are imaginary modes at 3 of the 5 wavevectors that were calculated. The lowest calculated mode is 21i cm⁻¹ at Γ. It has 62% of its kinetic energy on I, 19% on Cs and 17% on Cl. Cl moves furthest. So the crystal would probably distort at 0 K, unless zero-point motion prevents it. Heat can make such a structure stable, which harmonic phonons can't show.", "The sums over the modes don't count as values, since they need every mode to be real. With every imaginary mode, which is 1.3% of all, taken as a real one of the same size, the sums over the zone give a mean frequency of 72 cm⁻¹, a zero-point energy of 13.3 meV per atom, and at 298 K an entropy of 58.5 and a heat capacity of 24.5 J/(K·mol of atoms). The lowest gap in the spectrum runs from 82 to 112 cm⁻¹.", "The forces are those of its calculated antiferromagnetic order at 0 K.", "The remaining notes are on the crystal's structure and ground state.", "The ground state's moments on protactinium are the spins alone, without the orbital moments that spin–orbit coupling brings. The real moments on protactinium, and their order, may be quite different, or they may vanish.", "The magnetic order is undecided, since the lowest states are too close to rank with confidence. The spins lie 8.2 Å or more apart and hardly couple, so they would be paramagnetic at all but the lowest temperatures.", "The gap depends on the order: in r²SCAN+rVV10 and on the same k-points, another state, with a net moment of 1.0 μB per formula unit, has a gap that is 0.07 eV narrower."]}, "run_times": {"this_property": ["Our DFT code, r²SCAN+rVV10 single point, 70 runs (spin-polarised): from 2.1 min (18 atoms, 32 k-points) to 16 min (36 atoms, 16 k-points) on 16 vCPUs, summing to 9.0 h.", "Our DFT code, PBEsol+U single point, 4 runs (18 atoms, spin-polarised): from 37 s (8 k-points, light settings) to 77 s (16 k-points) on 4 vCPUs (Intel Xeon), summing to 3.8 min.", "Our DFT code, PBEsol+U search for the lowest filling of the orbitals, 2 runs (18 atoms, 4 k-points, spin-polarised, light settings): 16 to 21 s each on 4 vCPUs (Intel Xeon).", "Our DFT code, PBEsol+U relaxation, 2 runs (18 atoms, spin-polarised): 52 s (72 k-points, 2 steps) and 1.9 min (16 k-points, 7 steps) on 16 vCPUs.", "Our DFT code, PBEsol+U single point with band energies, 5 runs (18 atoms, 72 k-points, spin-polarised): from 34 s (bands at 10 k-points) to 95 s (bands at 40 k-points) on 16 vCPUs, summing to 5.0 min.", "Our DFT code, PBEsol+U DFPT permittivity and Born charges with their ground state (18 atoms, 32 k-points, 144-point k-mesh for the field's response in a reduced basis, spin-polarised): 9.3 min on 32 vCPUs (Intel Xeon).", "phonopy, phonon spectrum and thermal properties from given force constants (9 atoms): 2 s on 4 vCPUs (AMD EPYC).", "phonopy, phonon density of states from given force constants (9 atoms): 2 s on 4 vCPUs (AMD EPYC).", "phonopy, phonon dispersion from given force constants (9 atoms): 2 s on 4 vCPUs (AMD EPYC).", "Together these used 151 vCPU-hours."]}}